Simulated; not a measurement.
{"formula": "SrTiTaIr2", "space_group": "I-4m2", "property": "electric field gradients and quadrupole couplings", "method": {"name": "r²SCAN", "program": "dft", "known_error": "These runs use's own PAW data, which differ from the ground state's."}, "notes": ["The gradients are for atoms at rest. Vzz is the tensor's principal value of largest size. A coupling is the size of eQVzz/h, for the isotope's tabulated quadrupole moment Q (Stone, IAEA, INDC(NDS)-0833, 2021).", "Spin–orbit coupling is left out, which can move the gradients at and beside Ta and Ir. In our tests it moved some heavy elements' by next to nothing, and Bi's in Bi₂Se₃ by over half."], "caution": "Some of these results are doubtful; see the notes after them.", "values": {"sites": {"Sr": {"Vzz_1e21_V_per_m2": 4.44, "asymmetry": 0.0, "isotope": "87Sr", "quadrupole_coupling_size_MHz": 32.8, "highest_NQR_line_MHz": 5.46}, "Ti": {"Vzz_1e21_V_per_m2": 5.06, "asymmetry": 0.0, "isotope": "49Ti", "quadrupole_coupling_size_MHz": 30.2, "highest_NQR_line_MHz": 6.47}, "Ta": {"Vzz_1e21_V_per_m2": 24.3, "asymmetry": 0.0, "isotope": "181Ta", "quadrupole_coupling_size_MHz": 1866, "highest_NQR_line_MHz": 400}, "Ir": {"Vzz_1e21_V_per_m2": -26.1, "asymmetry": 0.25, "Vzz_axis": "along c (towards a neighbouring Ir)", "isotope": "191Ir", "quadrupole_coupling_size_MHz": 514, "highest_NQR_line_MHz": 260}}}, "structure": {"cell": {"a": 4.4, "c": 10.704}, "sites": [["Sr", "2a", 0, 0, 0], ["Ti", "2c", 0, 0.5, 0.25], ["Ta", "2d", 0, 0.5, 0.75], ["Ir", "4e", 0, 0, 0.3754]], "relaxed_in": "r²SCAN", "starting_structure": "a calculated one from the Alexandria database"}, "ground_state": {"method": "r²SCAN", "program": "dft", "energy_above_hull_meV_per_atom": 20, "magnetic_order": "none"}, "notes_on_the_results": {"notes": ["By Löwdin's projections in the DFT code, Ir's d orbitals hold 7.97 electrons, and dxy + dx²−y² − (dxz + dyz)/2 − dz² is +0.01, with z along the axis of Vzz. These counts move charge from anions to cations, so they compare only between sites with like neighbours, and to about 0.03 electron. A positive imbalance makes Vzz more positive, but uneven p orbitals, which aren't counted, often outweigh it.", "The gradient at Ir is less sure than the known error says.", "At Sr, Ti and Ta, a coarser mesh of k-points may change the gradient by up to a quarter, or by 0.04 × 10²¹ V/m² where it is small."]}, "run_times": {"this_property": ["r²SCAN single point with electric field gradients (5 atoms, 4,000 k-points): 3.6 min on 4 vCPUs (Intel Xeon).", "r²SCAN single point with electric field gradients on a coarser k-mesh as a check (5 atoms, 1,944 k-points): 31 s on 4 vCPUs (Intel Xeon).", "r²SCAN single point (5 atoms, 864 k-points): 16 s on 4 vCPUs (AMD EPYC).", "Together these used 17 vCPU-minutes."]}}